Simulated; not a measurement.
{"formula": "Zr2NbAu", "space_group": "P4/mmm", "property": "optical response and colour of a metal", "method": {"name": "r²SCAN", "program": "dft", "known_error": "In our tests on 21 metals, its reflectance near 633 nm missed the measured one by 4 percentage points in the median, but by 19 to 28 in copper, TiN and AuAl₂, and in an earlier test by 38 in VN."}, "notes": ["The spectrum is that of independent particles, without local fields or spin–orbit coupling. The free electrons' damping isn't calculated, but taken as 0.1 eV. The transitions between bands are smeared by 0.1 eV, and their lifetimes, which would smooth peaks and dips, are left out.", "A reflectance is a flat surface's at normal incidence, and the colour is that of its mirror reflection in daylight. They and ε are means over polarisations. The film is free-standing and has that mean ε, and the sunlight is AM1.5G. The sphere is far smaller than the wavelength, and a value for a range is a mean over photon energy.", "r²SCAN puts the filled d bands of Au too high, so any transitions from them begin too low, in a true metal by some tenths of an eV.", "The lowest plasmon is taken as the first energy at which ε₁ rises through zero with an ε₂ under 2, or under 5 if that zero is sharp. The strongest peak of energy loss can lie far higher. Over 8 eV ε₁ often grazes zero, so the plasmon can be many eV wide, and another zero could have counted. Its energy hasn't been tested against measurement."], "values": {"unscreened_plasma_energy_of_free_electrons_eV": 5.14, "least_unscreened_plasma_energy_over_polarisations_eV": 4.72, "polarisation_of_plasmon_and_onset": "across c", "lowest_plasmon_eV": 10.87, "interband_onset_eV": null, "reflectance_percent": {"450 nm": 52, "550 nm": 56, "633 nm": 59, "650 nm": 60}, "permittivity_at_633_nm": {"ε1": -5.3, "ε2": 20}, "interband_ε2": {"0.5 eV": 75, "0.75 eV": 63, "1 eV": 40, "1.25 eV": 32, "1.5 eV": 24, "2 eV": 19, "3 eV": 12, "5 eV": 9.9}, "plasmonic_quality_−ε1/ε2_at_633_nm": 0.27, "colour_CIELAB": {"L*": 80, "a*": 1, "b*": 4, "C*": 4}, "sunlight_absorbed_by_an_opaque_piece_percent": 37, "daylight_through_a_10_nm_film_percent": 24, "width_of_hyperbolic_range_eV": 0.0, "absorption_of_a_small_sphere_in_water_um2_per_um3": {"400 to 700 nm": 16, "700 to 1350 nm": 4.6}, "mean_interband_ε2_from_800_to_2500_nm": 45}, "structure": {"cell": {"a": 3.45, "c": 6.71}, "sites": [["Zr", "2g", 0, 0, 0.244], ["Nb", "1c", 0.5, 0.5, 0], ["Au", "1d", 0.5, 0.5, 0.5]], "relaxed_in": "r²SCAN", "starting_structure": "a calculated one from the Alexandria database"}, "ground_state": {"method": "r²SCAN", "program": "dft", "energy_above_hull_meV_per_atom": 40, "magnetic_order": "none"}, "notes_on_the_results": {"notes": ["The free electrons' plasma energy is 5.14 eV (5.3 across c and 4.7 along c). The plasmon is given for light polarised across c, where the crystal conducts best. That polarisation's ε₁ first rises through zero at 3.29 eV, but with an ε₂ of 11 that is too damped to count as a plasmon. The lowest zero that is sharp, or has little loss, is the plasmon at 10.87 eV.", "For light polarised across c, the ε₂ of the transitions between bands is already over 1 at 0.3 eV, the lowest energy that is looked at, so no onset is given. A clear window, in which it stays under 1 just above the plasmon, is looked for only where the plasmon lies under 5 eV.", "The absorption of a small sphere of it in water has no strong, clear peak between 0.5 and 5 eV, but rises to 56 μm² per μm³ by 5 eV. The sphere's plasmon needs ε₁ near −3.5 and a small ε₂.", "From 2.50 eV to 3.28 eV, ε₁ is negative for one polarisation and positive for another, and that is the widest of several such stretches. But to count as hyperbolic it has to be larger in size than ε₂ in both, and no such range is 0.05 eV wide. Within that stretch it comes nearest at 3.03 eV, where ε is −1.3 + 12i across c and 1.5 + 14i along c."]}, "run_times": {"this_property": ["r²SCAN single point with independent-particle optics (4 atoms, 810 k-points, 405-point k-mesh for the optics, 69 bands, k·p interpolation between the k-points): 17 s on 4 vCPUs (AMD EPYC)."]}}